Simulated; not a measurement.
{"formula": "C6H7Br4NTi", "space_group": "P2_1/c", "property": "electric field gradients and quadrupole couplings", "method": {"name": "r²SCAN+rVV10", "program": "dft", "known_error": "In our tests on 74 crystals, 83 quadrupole couplings of various elements lay typically 10% from the measured ones, and within 25% four times in five, though small ones can be far off."}, "notes": ["The gradients are for atoms at rest. Vzz is the tensor's principal value of largest size. A coupling is the size of eQVzz/h, for the isotope's tabulated quadrupole moment Q (Stone, IAEA, INDC(NDS)-0833, 2021). A site's number counts its element's sites in the structure's order.", "Our tests had no ²H, and no ¹⁴N in a molecule. Where water or a CH₃, NH₃ or NH₄ group turns, a measured coupling is an average, and can be far smaller.", "The remaining notes are on the crystal's structure and ground state.", "In a crystal of molecules, the gap in r²SCAN+rVV10 was typically 35 to 45% narrower than by G₀W₀ in our tests."], "caution": "Some of these results are doubtful; see the notes after them.", "structure": {"cell": {"a": 6.673, "b": 9.823, "c": 18.361, "beta": 109.35}, "sites": [["N", "4e", 0.2306, 0.1844, 0.3164], ["H", "4e", 0.0113, 0.1996, 0.1244], ["H", "4e", 0.0763, 0.6041, 0.7456], ["H", "4e", 0.1717, 0.7502, 0.2109], ["H", "4e", 0.2322, 0.7255, 0.8113], ["H", "4e", 0.3453, 0.0782, 0.1328], ["H", "4e", 0.3938, 0.5259, 0.2361], ["H", "4e", 0.479, 0.5993, 0.1205], ["Ti", "4e", 0.1722, 0.2327, 0.4222], ["C", "4e", 0.088, 0.2134, 0.2468], ["C", "4e", 0.109, 0.713, 0.7554], ["C", "4e", 0.1281, 0.1763, 0.1798], ["C", "4e", 0.3144, 0.1087, 0.1848], ["C", "4e", 0.4125, 0.1196, 0.3218], ["C", "4e", 0.4592, 0.0794, 0.2571], ["Br", "4e", 0.005, 0.0084, 0.3973], ["Br", "4e", 0.1124, 0.6724, 0.5441], ["Br", "4e", 0.3051, 0.0463, 0.8988], ["Br", "4e", 0.4489, 0.1788, 0.5362]], "relaxed_in": "r²SCAN+rVV10", "starting_structure": "a measured one from the Crystallography Open Database"}, "values": {"sites": {"N": {"Vzz_1e21_V_per_m2": -4.69, "asymmetry": 0.18, "isotope": "14N", "quadrupole_coupling_size_MHz": 2.32, "highest_NQR_line_MHz": 1.84}, "H1": {"Vzz_1e21_V_per_m2": 2.83, "asymmetry": 0.07, "isotope": "2H", "quadrupole_coupling_size_MHz": 0.196, "highest_NQR_line_MHz": 0.15}, "H2": {"Vzz_1e21_V_per_m2": 2.75, "asymmetry": 0.03, "isotope": "2H", "quadrupole_coupling_size_MHz": 0.19, "highest_NQR_line_MHz": 0.144}, "H3": {"Vzz_1e21_V_per_m2": 2.72, "asymmetry": 0.06, "isotope": "2H", "quadrupole_coupling_size_MHz": 0.188, "highest_NQR_line_MHz": 0.144}, "H4": {"Vzz_1e21_V_per_m2": 2.8, "asymmetry": 0.04, "isotope": "2H", "quadrupole_coupling_size_MHz": 0.194, "highest_NQR_line_MHz": 0.147}, "H5": {"Vzz_1e21_V_per_m2": 2.82, "asymmetry": 0.04, "isotope": "2H", "quadrupole_coupling_size_MHz": 0.195, "highest_NQR_line_MHz": 0.148}, "H6": {"Vzz_1e21_V_per_m2": 2.85, "asymmetry": 0.05, "isotope": "2H", "quadrupole_coupling_size_MHz": 0.197, "highest_NQR_line_MHz": 0.15}, "H7": {"Vzz_1e21_V_per_m2": 2.74, "asymmetry": 0.1, "isotope": "2H", "quadrupole_coupling_size_MHz": 0.189, "highest_NQR_line_MHz": 0.147}, "Ti": {"Vzz_1e21_V_per_m2": 4.68, "asymmetry": 0.32, "isotope": "49Ti", "quadrupole_coupling_size_MHz": 27.9, "highest_NQR_line_MHz": 5.93}, "C1": {"Vzz_1e21_V_per_m2": -2.75, "asymmetry": 0.98}, "C2": {"Vzz_1e21_V_per_m2": 0.92, "asymmetry": 0.35}, "C3": {"Vzz_1e21_V_per_m2": 3.04, "asymmetry": 0.19}, "C4": {"Vzz_1e21_V_per_m2": 4.18, "asymmetry": 0.04}, "C5": {"Vzz_1e21_V_per_m2": -2.83, "asymmetry": 0.88}, "C6": {"Vzz_1e21_V_per_m2": 2.95, "asymmetry": 0.11}, "Br1": {"Vzz_1e21_V_per_m2": 18.2, "asymmetry": 0.58, "Vzz_axis": "towards a neighbouring Ti", "isotope": "79Br", "quadrupole_coupling_size_MHz": 136, "highest_NQR_line_MHz": 71.6}, "Br2": {"Vzz_1e21_V_per_m2": 19.4, "asymmetry": 0.53, "Vzz_axis": "towards a neighbouring Ti", "isotope": "79Br", "quadrupole_coupling_size_MHz": 145, "highest_NQR_line_MHz": 75.7}, "Br3": {"Vzz_1e21_V_per_m2": 17.5, "asymmetry": 0.38, "Vzz_axis": "towards a neighbouring Ti", "isotope": "79Br", "quadrupole_coupling_size_MHz": 130, "highest_NQR_line_MHz": 66.8}, "Br4": {"Vzz_1e21_V_per_m2": 17.9, "asymmetry": 0.4, "Vzz_axis": "towards a neighbouring Ti", "isotope": "79Br", "quadrupole_coupling_size_MHz": 133, "highest_NQR_line_MHz": 68.4}}}, "ground_state": {"method": "r²SCAN+rVV10", "program": "dft", "energy_above_hull_meV_per_atom": 131, "magnetic_order": "none"}, "notes_on_the_results": {"notes": ["By Löwdin's projections, Br1's p orbital along the axis of Vzz holds 1.68 electrons, and the two across it 1.86 each on average; Br2's p orbital along the axis of Vzz holds 1.63 electrons, and the two across it 1.84 each on average; Br4's p orbital along the axis of Vzz holds 1.63 electrons, and the two across it 1.83 each on average. These counts move charge from anions to cations, so they compare only between sites with like neighbours, and to about 0.03 electron. In our tests such counts followed large changes of a gradient, but not always those of about 10%.", "Where the asymmetry is near 1, Vzz's sign and axis say little."]}, "run_times": {"this_property": ["r²SCAN+rVV10 single point with electric field gradients (76 atoms, 36 k-points): 52 s on 16 vCPUs (Intel Xeon).", "r²SCAN+rVV10 single point (76 atoms, 36 k-points): 74 s on 16 vCPUs (Intel Xeon).", "Together these used 34 vCPU-minutes."]}}